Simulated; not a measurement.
{"formula": "CuSeF", "space_group": "Pmn2_1", "property": "Bader charges", "method": {"name": "r²SCAN, with Bader's analysis of the density", "program": "our DFT code", "known_error": "In our tests on over 100 crystals, our DFT code's and VASP's mean charges of an element differed by 0.01 e in the median, and by about 0.3 e at most, in perchlorates, where our DFT code's match a calculation with all the electrons."}, "notes": ["A Bader charge is not an oxidation state: in a salt it's usually smaller, and in an alloy it also counts how the atoms share the space.", "Our own script averages the atoms' charges, and gives any maximum of the density on a bond between two like atoms of a non-metal or metalloid to those atoms.", "Electrons between the atoms, as in an electride, count as an atom's unless the density has a maximum there."], "values": {"mean_charges_e": {"Cu": 0.9, "Se": -0.15, "F": -0.75}, "mean_basin_volumes_Å3": {"Cu": 10.8, "Se": 21.8, "F": 12.7}}, "structure": {"cell": {"a": 3.547, "b": 5.87, "c": 4.356}, "sites": [["Cu", "2a", 0, 0.1928, 0], ["Se", "2a", 0, 0.5457, 0.2494], ["F", "2a", 0, 0.9585, 0.6832]], "relaxed_in": "r²SCAN", "starting_structure": "a calculated one from the Open Quantum Materials Database"}, "ground_state": {"method": "r²SCAN", "program": "our DFT code", "energy_above_hull_meV_per_atom": 145, "magnetic_order": "none"}, "notes_on_the_results": {"notes": ["The remaining notes are on the crystal's structure and ground state.", "Another structure of this formula, one from Alexandria in space group C2/m, lies 66 meV per atom below the crystal."]}, "run_times": {"this_property": ["Our DFT code, r²SCAN single point with Bader charges (6 atoms, 980 k-points): 29 s on 4 vCPUs (AMD EPYC)."]}}